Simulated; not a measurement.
{"formula": "Ca2Os2I", "space_group": "P6_3/mmc", "property": "Bader charges", "method": {"name": "r²SCAN+rVV10, with Bader's analysis of the density", "program": "our DFT code", "known_error": "In our tests on over 100 crystals, our DFT code's and VASP's mean charges of an element differed by 0.01 e in the median, and by about 0.3 e at most, in perchlorates, where our DFT code's match a calculation with all the electrons."}, "notes": ["A Bader charge is not an oxidation state: in a salt it's usually smaller, and in an alloy it also counts how the atoms share the space.", "Our own script averages the atoms' charges, and gives any maximum of the density on a bond between two like atoms of a non-metal or metalloid to those atoms.", "Electrons between the atoms, as in an electride, count as an atom's unless the density has a maximum there.", "The values leave out spin–orbit coupling."], "values": {"mean_charges_e": {"Ca": 1.43, "Os": -0.99, "I": -0.87}, "mean_basin_volumes_Å3": {"Ca": 14.6, "Os": 28.2, "I": 46.1}}, "structure": {"cell": {"a": 4.127, "c": 17.846}, "sites": [["Ca", "4e", 0, 0, 0.1179], ["Os", "4f", "1/3", "2/3", 0.508], ["I", "2c", "1/3", "2/3", 0.25]], "relaxed_in": "r²SCAN+rVV10", "starting_structure": "a calculated one, made by putting other elements into a structure from the Materials Project or the Crystallography Open Database and relaxing it with the learned potential PET-OMat"}, "ground_state": {"method": "r²SCAN+rVV10", "program": "our DFT code", "energy_above_hull_meV_per_atom": 0, "magnetic_order": "none"}, "run_times": {"this_property": ["Our DFT code, r²SCAN+rVV10 single point with Bader charges (10 atoms, 432 k-points): 1.9 min on 4 vCPUs (Intel Xeon)."]}}